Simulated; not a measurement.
{"formula": "PrPdSn", "space_group": "P-62m", "property": "Bader charges", "method": {"name": "r²SCAN, with Bader's analysis of the density", "program": "our DFT code", "known_error": "In our tests on ten compounds of lanthanides with 4f in the core, our DFT code's charge on the lanthanide was 0.03 to 0.08 e higher than VASP's, and no other element's differed by more."}, "notes": ["Sites are numbered by element in the order of the structure's list, and are given only where an element's atoms differ by 0.05 e or more.", "A Bader charge is not an oxidation state: in a salt it's usually smaller, and in an alloy it also counts how the atoms share the space.", "Our own script averages the atoms' charges, and gives any maximum of the density on a bond between two like atoms of a non-metal or metalloid to those atoms.", "Electrons between the atoms, as in an electride, count as an atom's unless the density has a maximum there.", "The values leave out spin–orbit coupling.", "The remaining notes are on the crystal's structure and ground state.", "Pr is calculated as trivalent, with its 4f electrons held in the core, so their moment and levels are left out. Its PAW file is pslibrary's, regenerated with an added f projector that was set by agreement with VASP.", "The ground state's values with spin–orbit coupling are our DFT code's without it, plus the changes that VASP finds in r²SCAN, since our DFT code can't add it with our PAW files that hold 4f electrons in the core."], "structure": {"cell": {"a": 7.653, "c": 4.16}, "sites": [["Pr", "3f", 0.4125, 0, 0], ["Pd", "1a", 0, 0, 0], ["Pd", "2d", "1/3", "2/3", 0.5], ["Sn", "3g", 0.7507, 0, 0.5]], "relaxed_in": "r²SCAN", "starting_structure": "a calculated one from the Materials Project"}, "values": {"mean_charges_e": {"Pr": 1.49, "Pd": -1.16, "Sn": -0.33}, "charges_of_unlike_sites_e": {"Pd1": -0.98, "Pd2": -1.25}, "mean_basin_volumes_Å3": {"Pr": 21.0, "Pd": 23.7, "Sn": 25.6}}, "ground_state": {"method": "r²SCAN", "program": "our DFT code", "energy_above_hull_meV_per_atom": 0, "magnetic_order_without_4f_moments": "none"}, "run_times": {"this_property": ["Our DFT code, r²SCAN single point with Bader charges (9 atoms, 588 k-points): 46 s on 4 vCPUs (AMD EPYC)."]}}